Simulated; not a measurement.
{"formula": "PtTi3S8", "space_group": "R-3m", "property": "Bader charges", "method": {"name": "r²SCAN+rVV10, with Bader's analysis of the density", "program": "our DFT code", "known_error": "In our tests on over 100 crystals, our DFT code's and VASP's mean charges of an element differed by 0.01 e in the median, and by about 0.3 e at most, in perchlorates, where our DFT code's match a calculation with all the electrons."}, "notes": ["Sites are numbered by element in the order of the structure's list, and are given only where an element's atoms differ by 0.05 e or more.", "A Bader charge is not an oxidation state: in a salt it's usually smaller, and in an alloy it also counts how the atoms share the space.", "Our own script averages the atoms' charges, and gives any maximum of the density on a bond between two like atoms of a non-metal or metalloid to those atoms.", "The values leave out spin–orbit coupling."], "caution": "The crystal's structure or ground state is in some doubt; see the notes after the results.", "values": {"mean_charges_e": {"Pt": 0.5, "Ti": 1.87, "S": -0.76}, "charges_of_unlike_sites_e": {"S1": -0.93, "S2": -0.71}, "mean_basin_volumes_Å3": {"Pt": 15.5, "Ti": 8.6, "S": 24.5}}, "structure": {"cell": {"a": 6.796, "c": 17.798}, "sites": [["Pt", "3a", 0, 0, 0], ["Ti", "9e", 0.5, 0, 0], ["S", "6c", 0, 0, 0.2546], ["S", "18h", 0.1652, 0.8348, 0.0799]], "relaxed_in": "r²SCAN+rVV10", "starting_structure": "a calculated one from the Alexandria database"}, "ground_state": {"method": "r²SCAN+rVV10", "program": "our DFT code", "energy_above_hull_meV_per_atom": 63, "magnetic_order": "none"}, "notes_on_the_results": {"notes": ["The remaining notes are on the crystal's structure and ground state.", "The crystal's relaxation began in space group C2/m with 12 atoms in the primitive cell, and ended within 0.03 Å of the higher symmetry of space group R-3m.", "In r²SCAN+rVV10, a gap as narrow as this crystal's is often half the real one, or less."]}, "run_times": {"this_property": ["Our DFT code, r²SCAN+rVV10 single point with Bader charges (12 atoms, 180 k-points): 12 s on 16 vCPUs (AMD EPYC)."]}}